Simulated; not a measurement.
{"formula": "CdInPS", "space_group": "R3m", "property": "vacancy", "of": {"defect": "Cd vacancy", "charge": 0}, "method": {"name": "r²SCAN+rVV10 supercell, relaxed in a fixed cell", "program": "dft", "known_error": "In 25 pure metals the vacancy's energy was 0.3 eV from the measured one on average and up to 1.1 eV off, and five vacancies other than O's in compounds with a gap were 0.2 to 1.1 eV too low; no alloy or metallic compound was checked, and of magnetic compounds only two oxides, whose O vacancies were 0.3 and 0.9 eV too high."}, "notes": ["It is in a supercell of 64 atoms that repeats every 11.7 Å.", "In the compound the chemical potential of Cd is at most its element's, and wherever it is lower, the vacancy costs less by as much.", "This functional tends to spread holes that may really be localised, with a distortion and a deep level, and no starting structure was made to localise a single one.", "Only the neutral defect was calculated, though in a crystal with a gap a charged one may cost less.", "The remaining notes are on the crystal's structure and ground state.", "The gap in r²SCAN+rVV10 is typically 20 to 30% too narrow, by our tests."], "values": {"formation_energy_with_its_atom_put_in_its_element_eV": 3.47, "the_same_with_no_atom_moved_eV": 3.86, "element_as": "hcp Cd (space group P6_3/mmc)", "change_of_net_moment_muB": null}, "structure": {"cell": {"a": 4.148, "c": 20.371}, "sites": [["Cd", "3a", 0, 0, 0], ["In", "3a", 0, 0, 0.4966], ["P", "3a", 0, 0, 0.1242], ["S", "3a", 0, 0, 0.6208]], "relaxed_in": "r²SCAN+rVV10", "starting_structure": "a calculated one, made by putting other elements into a structure from the Materials Project or the Crystallography Open Database and relaxing it with the learned potential PET-OMat"}, "ground_state": {"method": "r²SCAN+rVV10", "program": "dft", "energy_above_hull_meV_per_atom": 12, "magnetic_order": "none"}, "notes_on_the_results": {"notes": ["Relaxing moves the nearest atoms: 1 P by 0.21 Å outwards; 3 S by 0.17 Å inwards.", "It has a moment of 1.07 μB. This cell's electrons don't divide between the spins in whole numbers, as a lone defect's would, so its moment is unsure. The crystal's gap in r²SCAN+rVV10 is 1.14 eV, and the vacancy leaves 1.0 empty states in it, about 0.6 eV above the valence band, and 1.0 holes in the valence band or near it. Electrons or holes crowd the band of so small a cell, and an estimate of that, 0.14 eV, has been taken off the energy. Even so, the vacancy's energy can lie 0.5 eV from a lone one's.", "A learned potential (PET-OMat) gave DFT its first guess, and found no other low minimum by pushing the atoms around this vacancy. Two further starting structures for DFT had a new bond between two of the vacancy's anions. Those gave no clearly lower form. Also relaxed: the same site from a starting structure with bonded anions, 0.41 eV higher (its largest move is S's 1.57 Å and its shortest new contact is P–S at 2.16 Å); the same site from a starting structure with bonded anions, 1.01 eV higher (its largest move is S's 1.02 Å and its shortest new contact is S–S at 2.11 Å)."]}, "run_times": {"this_property": ["The learned potential PET-OMat, relaxations of a supercell with a vacancy (63 atoms, 1 defect position): 28 s on 16 vCPUs (Intel Xeon).", "r²SCAN+rVV10 relaxation in a fixed cell, 5 runs (4 k-points): from 29 s (63 atoms, spin-polarised, 8 steps) to 62 s (64 atoms, 5 steps) on 16 vCPUs, summing to 3.9 min.", "r²SCAN+rVV10 single point, 8 runs (63 atoms, spin-polarised): from 13 s to 43 s (both of those: 4 k-points) on 16 vCPUs, summing to 4.3 min.", "r²SCAN+rVV10 single point (4 atoms, 432 k-points): 8 s on 4 vCPUs (Intel Xeon).", "r²SCAN+rVV10 single point (4 atoms, 64 k-points): 5 s on 4 vCPUs (Intel Xeon 6975P-C).", "Together these used 2.3 vCPU-hours.", "Its runs, timed or not, include those on the perfect crystal, but not any shared ones behind its element's energy."]}}